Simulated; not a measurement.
{"formula": "Ti2AlC", "space_group": "P6_3/mmc", "property": "the elastic constants, and the bulk, shear and Young's moduli", "method": {"name": "small strains, starting from the crystal as relaxed in AM05", "program": "VASP 6.6.1", "run_in": "AM05", "as_run": ["VASP strained the relaxed crystal, in AM05."], "in_general": "The cell is strained slightly along each independent direction, its atoms are relaxed, and the elastic constants are read from the stresses, in the ground state's own method and magnetic order. The moduli are Hill's means for a dense polycrystal at 0 K. They say how a perfect crystal gives at first, and nothing of when it yields or breaks. Our DFT code, VASP or ABINIT gives the forces and stresses, and our own scripts fit the constants to them. Outside our DFT code they also relax the atoms, and they correct VASP's stress for its cutoff."}, "notes": ["VASP strained the relaxed crystal, in AM05."], "structure": {"cell": {"a": 3.032, "c": 13.651}, "sites": [["Ti", "4f", "1/3", "2/3", 0.5832], ["Al", "2c", "1/3", "2/3", 0.25], ["C", "2a", 0, 0, 0]], "relaxed_in": "AM05", "starting_structure": "a calculated one from the Materials Project"}, "values": {"bulk_modulus_in_GPa": 147, "shear_modulus_in_GPa": 121, "Young's_modulus_in_GPa": 285}, "notes_on_the_results": {"notes": ["Elastic constants in GPa (atoms relaxed under strains of about 2%, x along a and y in the plane of a and b): C₁₁ = 323, C₁₂ = 67.2, C₁₃ = 64.6, C₃₃ = 286, C₄₄ = 117.", "A polycrystal, by Hill's mean: bulk modulus 147 GPa, shear modulus 121 GPa, Young's modulus 285 GPa, Poisson's ratio 0.18."]}, "run_times": {"this_calculation": ["The learned potential PET-OMat, finite-difference Hessian to precondition DFT's relaxation, 4 runs (8 atoms): 10 to 12 s each on 4 vCPUs (AMD EPYC), summing to 43 s.", "VASP, AM05 relaxation in a fixed cell for the elastic constants, 4 runs (8 atoms, 2,420 k-points, 3 steps): 2.3 to 15 min each on 16 vCPUs (Intel Xeon), summing to 34 min.", "Together these used 9.0 vCPU-hours."]}}